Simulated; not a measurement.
{"material": "amorphous SiO₂/largely crystalline HfO₂ with an oxide layer of Ag, at 10.9×10¹⁴ cations/cm²", "family": "thinner and thicker dipole layers between amorphous silica and largely crystalline hafnia", "design": {"dopant": "Ag", "codopant": null, "share": 50, "cations": 12}, "added_cations_1e14_per_cm2": {"Ag": 10.88}, "method": "Learned potentials made this structure. NEP89 quenched the two films, and PET-MAD relaxed them, and then, with every mass set to 25 u, melted the middle of the stack at 5000 K, held it at 3200 K for 4.5 ps, cooled it to 1400 K in 9 ps and then to 100 K, and relaxed it. r²SCAN at 500 eV (PAW, Γ point, dipole correction) then relaxed it for up to 12 steps, towards 0.12 eV/Å. Atoms tagged 0 stayed where the potentials put them, and those tagged 2 moved as one body. The undoped stacks' and crystalline oxides' values were calculated beforehand in the DFT code, with the same PAW files. A threshold shift is the vacuum step of a blank, which is the same stack with a layer of HfO₂, less this stack's. The blank's layer has as many cations as this one. What HSE06 adds to the blank is taken from a blank with eight. No cell was tested for whether bonds still join the silica to the hafnia.", "check_against_measurements": "At this dose the method failed its check. With La, Al and Y, mean shifts from the blank were 0.37 V off, where predicting no shift gives 0.29, though the three came out in the measured order. From the stack with no layer, which wasn't the check's zero, they were 0.20 V off. The measured values were interpolated or scaled from other doses, and the other elements and quantities are unchecked at this one. No measured shift was compared for Ag.", "limits": "There is no silicon channel, gate metal or fixed charge, and the layer was put at the interface by hand. The potentials have no explicit long-range electrostatics. PET-MAD's energies favour large dipoles more than r²SCAN's do, so it probably exaggerates differences between layers. The slab's free faces can set its gap. The melt's height is fixed by an assumed volume for each oxide, which the added thickness mostly repeats.", "note": "This is one small glass. Its step scatters from glass to glass by 0.6 to 1.2 V, depending on the layer, so only the mean of many is a prediction. A state's shares are as the DFT code divides it among the atoms, and another division would give other shares.", "zero_of_the_shifts": "The blank only adds HfO₂ to HfO₂, which should shift nothing, yet its vacuum step lies 0.41 ± 0.05 V from that of the stack with no layer, for an unknown cause. So the zero of these shifts is unsure by about that much, and those from the blank were mostly more negative than the measured ones.", "threshold_shift_of_all_cells_V": {"mean": -1.134, "standard_error": 0.082, "cells": 111, "mean_from_the_stack_with_no_layer": -0.73}, "r2SCAN": {"vacuum_step_hafnia_less_silica_eV": -0.271, "slab_gap_eV": 1.58, "highest_filled_state_shares": {"O": 0.42, "Si": 0.02, "Hf": 0.01, "Ag": 0.55}, "lowest_empty_state_shares": {"O": 0.36, "Si": 0.03, "Hf": 0.02, "Ag": 0.59}, "threshold_shift_V": -1.416, "largest_force_left_eV_per_angstrom": 0.483, "dopants": {"Ag": {"effective_coordination_number": 2.65, "oxygen_bond_angstrom": 2.244, "share_of_its_oxygens_on_Si": 0.65, "share_of_its_oxygens_on_Hf": 0.45}}, "Si_O_Si_bridges": 42, "oxygens_on_one_Si": 12, "O_O_bonds": 0}, "structure_from_the_learned_potentials": {"cell_angstrom": [10.5, 10.5, 30.0], "elements": "O O O O O Si O Si O O O O Si O Si O Si O Si O O O O Si O Si Si Si O Si O O O Si O Si Si O Si Si O O Si O O Si O Si O O O O O O O Si Si O O O O Si O O O O O O Si O O Si O Hf O O O O Hf Hf O O Hf O O Hf O O Hf O Hf O O O O O Hf O Hf O O O O O O O Hf O O O Hf Hf Hf O O Hf O Hf Hf O O O Hf Hf Hf O O O O O O Hf Hf Hf O O Hf O O O O O O Hf O Ag Ag Ag Ag Ag O O Ag Ag Ag Ag O O Ag O Ag Ag", "tags": "000101110101011001100000000101101110000000101101110011000101111110111101122221211211221121212222121122221221211221121212221111222112111211111212111111111111111111", "positions_angstrom": [[1.98, 3.914, 8.165], [7.871, 2.614, 8.283], [5.545, 5.747, 6.787], [5.689, 10.069, 10.721], [4.013, 0.08, 6.207], [2.785, 1.918, 11.714], [4.713, 7.488, 10.31], [1.018, 6.122, 11.452], [9.98, 6.447, 5.406], [5.425, 1.258, 17.038], [4.756, 4.007, 8.555], [8.444, 6.623, 11.82], [0.583, 4.335, 8.895], [8.654, 1.367, 10.473], [9.368, 8.0, 12.127], [0.914, 9.46, 9.145], [7.845, 2.907, 6.668], [2.055, 2.442, 13.031], [2.113, 10.399, 9.721], [8.814, 4.104, 6.147], [8.344, 1.584, 5.833], [6.611, 7.559, 8.464], [1.002, 4.284, 5.752], [5.262, 9.753, 6.823], [1.362, 9.98, 6.631], [8.335, 0.04, 6.355], [10.143, 5.045, 6.246], [8.517, 0.524, 11.9], [5.351, 8.254, 6.2], [2.079, 2.024, 14.633], [8.695, 9.378, 11.441], [2.798, 0.661, 8.459], [0.02, 5.181, 12.382], [5.647, 1.046, 11.422], [9.593, 8.348, 13.659], [9.176, 7.733, 6.044], [5.084, 4.227, 6.985], [10.095, 8.07, 7.341], [2.203, 3.553, 6.577], [0.196, 9.522, 7.696], [6.27, 3.27, 6.418], [4.989, 9.603, 8.41], [8.897, 5.025, 12.074], [9.394, 0.018, 7.61], [2.469, 0.402, 14.688], [4.642, 3.662, 10.155], [2.123, 1.965, 6.272], [4.219, 6.5, 11.541], [6.968, 0.923, 12.348], [5.702, 2.432, 10.51], [6.756, 10.362, 6.694], [8.835, 9.25, 5.426], [0.305, 7.595, 11.414], [4.182, 1.14, 12.152], [10.26, 2.956, 9.068], [2.582, 0.539, 6.86], [6.294, 7.138, 6.917], [3.188, 9.408, 10.363], [7.734, 7.048, 6.236], [4.753, 7.177, 12.877], [9.559, 0.883, 13.002], [1.84, 0.625, 19.896], [3.23, 2.918, 15.341], [2.594, 6.288, 11.742], [1.753, 0.946, 10.895], [10.331, 5.324, 7.848], [3.204, 3.1, 10.674], [0.939, 5.299, 10.088], [8.759, 2.756, 9.665], [5.301, 4.938, 17.015], [3.7, 4.014, 6.169], [4.701, 9.06, 9.9], [8.121, 4.341, 13.287], [1.865, 7.253, 23.067], [5.363, 0.57, 24.594], [0.115, 0.883, 22.768], [5.362, 3.377, 24.532], [0.374, 0.19, 19.271], [8.866, 2.003, 23.062], [5.558, 6.476, 18.441], [7.174, 7.7, 18.921], [1.863, 0.57, 24.59], [1.743, 6.306, 19.134], [8.909, 2.268, 20.998], [5.366, 8.63, 24.541], [5.366, 7.254, 23.071], [1.937, 9.929, 21.0], [7.232, 10.476, 18.894], [3.616, 9.919, 24.166], [7.171, 5.188, 18.85], [0.117, 9.921, 24.164], [5.257, 10.039, 20.335], [3.614, 0.884, 22.774], [8.865, 5.818, 24.592], [5.36, 5.816, 24.594], [7.119, 8.662, 22.589], [3.732, 3.81, 17.024], [0.115, 6.136, 22.772], [8.846, 6.333, 19.075], [5.325, 2.33, 20.908], [1.863, 5.817, 24.588], [3.614, 6.137, 22.772], [1.861, 3.377, 24.527], [7.114, 6.138, 22.779], [5.115, 4.921, 20.208], [3.608, 3.407, 22.577], [0.112, 4.666, 24.157], [8.856, 6.205, 17.015], [0.114, 8.657, 22.586], [1.859, 2.078, 20.69], [0.091, 8.879, 20.514], [3.611, 4.667, 24.158], [5.364, 2.002, 23.065], [8.916, 7.526, 20.881], [3.145, 0.221, 18.993], [7.116, 9.92, 24.17], [3.628, 7.351, 18.964], [1.864, 2.002, 23.058], [6.975, 3.902, 20.43], [1.868, 8.628, 24.536], [8.863, 3.378, 24.531], [0.11, 3.408, 22.574], [8.872, 1.115, 19.402], [3.699, 8.717, 20.484], [10.492, 3.722, 20.356], [5.544, 7.617, 16.821], [7.113, 3.411, 22.579], [7.115, 0.888, 22.78], [8.866, 8.629, 24.544], [10.083, 2.611, 18.749], [1.943, 4.716, 20.464], [7.113, 4.668, 24.163], [7.085, 8.972, 20.433], [3.661, 3.645, 20.507], [3.928, 2.768, 18.715], [8.87, 0.571, 24.592], [5.464, 1.155, 19.034], [0.048, 5.175, 18.904], [5.395, 7.608, 20.957], [7.149, 2.46, 19.039], [0.2, 7.707, 18.88], [3.623, 8.66, 22.584], [1.853, 7.451, 20.919], [8.866, 7.256, 23.072], [8.889, 10.03, 20.72], [8.189, 5.132, 15.308], [3.736, 9.237, 13.776], [7.928, 9.034, 9.336], [10.139, 3.776, 16.797], [2.921, 0.164, 16.808], [8.536, 4.129, 10.648], [0.67, 2.267, 15.362], [7.061, 5.899, 9.777], [5.582, 9.686, 16.704], [0.577, 9.953, 14.057], [9.433, 2.809, 14.205], [8.809, 4.821, 20.669], [4.884, 5.044, 11.025], [6.927, 3.156, 16.798], [2.498, 5.157, 17.622], [9.303, 7.55, 15.537], [5.208, 7.172, 14.877]]}, "structure_after_r2SCAN": {"cell_angstrom": [10.5, 10.5, 30.0], "elements": "O O O O O Si O Si O O O O Si O Si O Si O Si O O O O Si O Si Si Si O Si O O O Si O Si Si O Si Si O O Si O O Si O Si O O O O O O O Si Si O O O O Si O O O O O O Si O O Si O Hf O O O O Hf Hf O O Hf O O Hf O O Hf O Hf O O O O O Hf O Hf O O O O O O O Hf O O O Hf Hf Hf O O Hf O Hf Hf O O O Hf Hf Hf O O O O O O Hf Hf Hf O O Hf O O O O O O Hf O Ag Ag Ag Ag Ag O O Ag Ag Ag Ag O O Ag O Ag Ag", "tags": "000101110101011001100000000101101110000000101101110011000101111110111101122221211211221121212222121122221221211221121212221111222112111211111212111111111111111111", "positions_angstrom": [[1.98, 3.914, 8.165], [7.871, 2.614, 8.283], [5.545, 5.747, 6.787], [5.763, 9.985, 10.697], [4.013, 0.08, 6.207], [2.876, 1.843, 11.712], [4.736, 7.445, 10.303], [1.071, 6.092, 11.456], [9.98, 6.447, 5.406], [6.464, 0.495, 16.667], [4.756, 4.007, 8.555], [8.513, 6.594, 11.763], [0.583, 4.335, 8.895], [8.708, 1.358, 10.47], [9.411, 7.962, 12.149], [0.914, 9.46, 9.145], [7.845, 2.907, 6.668], [2.229, 2.284, 13.097], [2.134, 10.375, 9.72], [8.814, 4.104, 6.147], [8.344, 1.584, 5.833], [6.611, 7.559, 8.464], [1.002, 4.284, 5.752], [5.262, 9.753, 6.823], [1.362, 9.98, 6.631], [8.335, 0.04, 6.355], [10.143, 5.045, 6.246], [8.588, 0.482, 11.88], [5.351, 8.254, 6.2], [2.434, 1.582, 14.599], [8.778, 9.34, 11.418], [2.798, 0.661, 8.459], [0.075, 5.123, 12.351], [5.728, 0.978, 11.375], [9.474, 8.276, 13.698], [9.176, 7.733, 6.044], [5.084, 4.227, 6.985], [10.095, 8.07, 7.341], [2.203, 3.553, 6.577], [0.196, 9.522, 7.696], [6.27, 3.27, 6.418], [4.989, 9.603, 8.41], [8.942, 4.996, 12.052], [9.394, 0.018, 7.61], [2.682, -0.038, 14.466], [4.698, 3.605, 10.144], [2.123, 1.965, 6.272], [4.281, 6.414, 11.507], [7.037, 0.864, 12.316], [5.766, 2.368, 10.45], [6.756, 10.362, 6.694], [8.835, 9.25, 5.426], [0.383, 7.576, 11.498], [4.272, 1.061, 12.083], [10.26, 2.956, 9.068], [2.582, 0.539, 6.86], [6.294, 7.138, 6.917], [3.214, 9.368, 10.33], [7.734, 7.048, 6.236], [4.823, 7.027, 12.874], [9.649, 0.787, 12.981], [3.033, -0.025, 19.508], [3.781, 2.235, 15.219], [2.658, 6.213, 11.714], [1.798, 0.918, 10.898], [10.331, 5.324, 7.848], [3.266, 3.053, 10.686], [0.952, 5.331, 10.056], [8.765, 2.747, 9.66], [6.394, 4.215, 16.698], [3.7, 4.014, 6.169], [4.729, 9.015, 9.889], [8.179, 4.273, 13.216], [3.034, 6.576, 22.688], [6.531, -0.107, 24.216], [1.283, 0.206, 22.39], [6.53, 2.7, 24.154], [1.561, -0.443, 18.896], [10.034, 1.326, 22.683], [6.714, 5.787, 18.136], [8.317, 7.05, 18.554], [3.031, -0.107, 24.211], [2.888, 5.693, 18.784], [10.025, 1.609, 20.609], [6.535, 7.953, 24.162], [6.534, 6.577, 22.692], [3.12, 9.281, 20.619], [8.355, 9.825, 18.522], [4.784, 9.242, 23.787], [8.339, 4.536, 18.483], [1.285, 9.244, 23.786], [6.418, 9.382, 20.003], [4.783, 0.207, 22.396], [10.034, 5.14, 24.213], [6.528, 5.139, 24.216], [8.287, 7.985, 22.211], [4.753, 3.174, 16.667], [1.283, 5.459, 22.394], [10.002, 5.696, 18.769], [6.484, 1.655, 20.517], [3.032, 5.14, 24.209], [4.783, 5.46, 22.393], [3.03, 2.7, 24.148], [8.282, 5.461, 22.4], [6.287, 4.256, 19.834], [4.776, 2.73, 22.198], [1.28, 3.989, 23.778], [10.103, 5.641, 16.71], [1.283, 7.98, 22.208], [3.046, 1.414, 20.329], [1.26, 8.267, 20.145], [4.779, 3.99, 23.78], [6.532, 1.325, 22.687], [10.079, 6.896, 20.517], [4.345, -0.403, 18.612], [8.284, 9.243, 23.792], [4.8, 6.707, 18.587], [3.032, 1.325, 22.68], [8.155, 3.209, 20.04], [3.036, 7.951, 24.157], [10.032, 2.701, 24.152], [1.278, 2.731, 22.195], [10.037, 0.488, 18.99], [4.866, 8.056, 20.116], [11.653, 3.072, 19.98], [6.799, 6.822, 16.411], [8.281, 2.734, 22.201], [8.283, 0.211, 22.402], [10.035, 7.952, 24.165], [11.244, 1.991, 18.402], [3.13, 4.069, 20.08], [8.281, 3.99, 23.785], [8.252, 8.329, 20.059], [4.825, 2.996, 20.145], [5.04, 2.144, 18.328], [10.038, -0.106, 24.213], [6.576, 0.467, 18.684], [1.21, 4.569, 18.601], [6.56, 6.936, 20.568], [8.276, 1.798, 18.613], [1.378, 7.103, 18.529], [4.792, 7.983, 22.206], [3.033, 6.801, 20.554], [10.034, 6.579, 22.693], [10.054, 9.396, 20.308], [8.328, 4.866, 15.369], [3.815, 8.822, 13.657], [7.984, 8.885, 9.409], [10.89, 3.61, 16.334], [4.273, -0.32, 16.205], [8.548, 4.143, 10.589], [1.068, 1.807, 15.404], [7.216, 5.873, 9.67], [6.811, 8.917, 16.373], [0.552, 9.803, 14.206], [9.758, 2.698, 14.078], [9.957, 4.161, 20.308], [4.967, 4.984, 10.999], [8.025, 2.289, 16.329], [3.633, 4.575, 17.257], [9.976, 7.07, 15.285], [5.833, 6.787, 14.652]]}, "run_times": ["melt and quench of 2 cells with the learned potential PET-MAD, 64 runs (162 atoms): 2,714 to 6,648 s each on 4 vCPUs (AMD EPYC, Intel Xeon).", "r²SCAN relaxation, 126 runs (162 atoms): 126 to 1,139 s each on 16 vCPUs (AMD EPYC, Intel Xeon).", "HSE06 single point, 3 runs (162 atoms): 479 to 527 s each on 16 vCPUs (AMD EPYC)."]}